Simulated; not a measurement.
{"material": "amorphous SiO₂/largely crystalline HfO₂ with an oxide layer of 75% Ti and 25% C", "family": "dipole layers between amorphous silica and largely crystalline hafnia", "design": {"dopant": "Ti", "codopant": "C", "share": 25}, "added_cations_1e14_per_cm2": {"C": 1.81, "Ti": 5.44}, "method": "Learned potentials made this structure. NEP89 quenched the two films, and PET-MAD relaxed them, and then, with every mass set to 25 u, melted the middle of the stack at 5000 K, held it at 3200 K for 4.5 ps, cooled it to 1400 K in 9 ps and then to 100 K, and relaxed it. r²SCAN at 500 eV (PAW, Γ point, dipole correction) then relaxed it for up to 12 steps, towards 0.12 eV/Å. Atoms tagged 0 stayed where the potentials put them, and those tagged 2 moved as one body. The undoped stacks' and crystalline oxides' values were calculated beforehand in the DFT code, with the same PAW files. A threshold shift is the vacuum step of a blank, which is the same stack with a layer of HfO₂, less this stack's. In trials with C alone, no chain of bonds joined the silica to the hafnia in 12 of 16 cells. The shift of such a cell is that of two separate faces with the oxide between them, and not of a bonded gate stack. About half of the carbon was free CO₂.", "check_against_measurements": "This method missed its check: for six elements, differences between mean shifts were 0.32 V off, where 0.25 was allowed and predicting no change gives 0.44. That supports a large change's direction, and not its size. The other quantities are unchecked. No measured shift was compared for C. Measured with Ti alone, in other stacks: about +0.25 V for 1 nm of its oxide (Maeng et al., Applied Physics Letters 96, 082905, 2010).", "limits": "There is no silicon channel, gate metal or fixed charge, and the layer was put at the interface by hand. The potentials have no explicit long-range electrostatics. PET-MAD's energies favour large dipoles more than r²SCAN's do, so it probably exaggerates differences between layers. The slab's free faces can set its gap. The melt's height is fixed by an assumed volume for each oxide, which the added thickness mostly repeats.", "note": "This is one small glass. Its step scatters from glass to glass by 0.6 to 1.2 V, depending on the layer, so only the mean of many is a prediction. A state's shares are as the DFT code divides it among the atoms, and another division would give other shares.", "zero_of_the_shifts": "The blank only adds HfO₂ to HfO₂, which should shift nothing, yet its vacuum step lies 0.26 ± 0.05 V from that of the stack with no layer, for an unknown cause. So the zero of these shifts is unsure by about that much, and those from the blank were mostly more negative than the measured ones. This layer's mean shift is negative from the blank and positive from the stack with no layer, so the calculation doesn't show which way it moves a threshold.", "threshold_shift_of_all_cells_V": {"mean": -0.143, "standard_error": 0.059, "cells": 124, "mean_from_the_stack_with_no_layer": 0.131}, "r2SCAN": {"vacuum_step_hafnia_less_silica_eV": -1.047, "slab_gap_eV": 2.863, "highest_filled_state_shares": {"Si": 0.0, "O": 0.96, "Hf": 0.04, "C": 0.0, "Ti": 0.0}, "lowest_empty_state_shares": {"Si": 0.0, "O": 0.2, "Hf": 0.04, "C": 0.0, "Ti": 0.76}, "threshold_shift_V": 0.195, "largest_force_left_eV_per_angstrom": 0.246, "dopants": {"C": {"effective_coordination_number": 2.0, "oxygen_bond_angstrom": 1.161, "share_of_its_oxygens_on_Si": 0.0, "share_of_its_oxygens_on_Hf": 0.0}, "Ti": {"effective_coordination_number": 4.36, "oxygen_bond_angstrom": 1.864, "share_of_its_oxygens_on_Si": 0.0, "share_of_its_oxygens_on_Hf": 0.91}}, "Si_O_Si_bridges": 47, "oxygens_on_one_Si": 2, "O_O_bonds": 0}, "structure_from_the_learned_potentials": {"cell_angstrom": [10.5, 10.5, 29.0], "elements": "Si O Si O O O O O O Si O O O O Si Si O Si O Si O O O O Si O Si Si O O Si O O Si Si Si O O O Si O Si O O O Si Si Si Si O O O O O O O O O O O Si Si O O Si O O Si O O O O O O O Hf Hf O O Hf O O O Hf O O Hf O Hf O O Hf O Hf O O Hf Hf O O Hf O O Hf O O O O Hf Hf Hf O O O O O Hf O Hf O O O O O O O O Hf Hf O O O Hf Hf Hf O O O O O O Hf Hf O C C O Ti Ti O O O Ti O Ti O O O O O O O Ti O Ti O O O", "tags": "000101000011010100011110011110011111011001010010000110010001110111100011112121111121212121212111112212112121222211122122222112111221221212221222111111111111111111111111", "positions_angstrom": [[9.522, 5.212, 6.277], [1.116, 10.161, 7.488], [8.882, 2.516, 6.27], [1.374, 6.021, 16.779], [2.77, 6.05, 5.445], [8.16, 3.184, 12.17], [8.828, 3.955, 5.493], [6.67, 3.954, 8.843], [2.35, 8.626, 5.563], [1.227, 9.735, 5.898], [0.296, 7.753, 12.283], [9.664, 5.358, 12.299], [7.623, 1.512, 6.003], [4.499, 8.357, 9.847], [9.323, 7.994, 6.217], [3.348, 4.456, 9.017], [2.025, 3.406, 5.182], [4.542, 7.228, 8.728], [2.175, 1.933, 7.233], [2.788, 0.419, 10.981], [8.25, 1.127, 10.597], [0.786, 1.836, 9.402], [2.558, 1.967, 11.37], [5.944, 7.46, 7.909], [6.15, 8.318, 6.529], [4.127, 10.232, 11.607], [7.12, 8.637, 12.139], [10.239, 8.078, 9.263], [2.835, 0.312, 9.352], [8.635, 5.38, 7.645], [1.447, 2.0, 5.776], [7.282, 9.316, 10.634], [5.999, 2.318, 10.753], [4.307, 8.613, 11.413], [9.393, 3.974, 11.528], [1.416, 2.817, 10.566], [1.71, 0.561, 5.055], [4.202, 3.116, 9.199], [2.947, 7.872, 11.909], [3.375, 7.465, 6.013], [9.518, 6.581, 5.435], [7.265, 1.929, 11.67], [7.717, 8.217, 6.109], [4.236, 5.772, 9.396], [3.365, 7.484, 7.638], [2.111, 4.739, 6.158], [9.53, 6.865, 11.763], [8.258, 4.146, 8.62], [6.875, 0.624, 7.169], [3.033, 4.495, 7.454], [9.944, 7.774, 7.723], [6.6, 1.362, 12.999], [0.261, 3.135, 11.626], [5.924, 9.937, 6.622], [8.842, 2.826, 7.868], [9.718, 9.551, 9.716], [4.935, 7.755, 5.558], [0.576, 4.932, 6.657], [10.242, 9.147, 5.528], [1.271, 8.024, 9.828], [8.273, 10.265, 9.703], [5.732, 2.701, 9.226], [5.98, 1.523, 8.162], [9.468, 6.957, 10.143], [1.492, 8.405, 11.412], [9.043, 4.285, 9.995], [8.129, 7.402, 12.291], [1.67, 0.915, 8.385], [10.326, 1.927, 5.898], [8.086, 10.448, 8.015], [2.031, 4.2, 9.945], [1.543, 10.025, 11.551], [5.221, 1.768, 15.622], [7.317, 9.46, 13.492], [1.39, 4.665, 23.941], [3.047, 7.717, 19.835], [8.395, 6.11, 22.41], [7.914, 2.161, 18.142], [8.521, 3.41, 20.359], [8.574, 10.441, 17.854], [6.419, 6.901, 15.829], [10.393, 3.845, 18.916], [6.638, 2.274, 21.935], [9.958, 7.846, 19.802], [1.383, 2.222, 23.878], [7.334, 3.83, 14.968], [3.139, 3.517, 23.517], [1.559, 6.117, 19.96], [6.64, 3.524, 23.521], [7.494, 4.883, 17.235], [4.893, 9.916, 23.937], [1.386, 10.41, 18.636], [10.137, 7.517, 21.92], [6.694, 2.415, 19.787], [7.778, 0.914, 15.926], [10.264, 1.098, 18.197], [6.4, 0.301, 14.631], [3.681, 2.453, 16.911], [6.643, 10.244, 22.124], [8.396, 9.922, 23.935], [8.568, 4.888, 19.003], [3.143, 4.988, 22.125], [5.196, 9.409, 15.744], [6.85, 2.717, 16.52], [10.139, 10.243, 22.113], [6.317, 7.552, 18.502], [3.138, 2.267, 21.929], [8.428, 9.054, 19.6], [4.893, 0.859, 22.415], [10.143, 8.771, 23.503], [1.391, 0.856, 22.402], [10.132, 2.271, 21.923], [0.839, 1.965, 15.109], [4.517, 8.927, 20.108], [8.562, 6.345, 20.32], [8.391, 2.229, 23.887], [4.893, 6.107, 22.414], [4.191, 5.842, 17.653], [3.144, 8.77, 23.507], [6.653, 7.522, 21.928], [3.146, 7.516, 21.925], [3.145, 10.24, 22.117], [4.887, 4.668, 23.945], [9.991, 3.57, 16.091], [5.486, 0.851, 20.234], [1.392, 7.474, 23.873], [2.708, 0.666, 17.207], [10.313, 7.577, 16.449], [6.344, 9.466, 19.983], [8.402, 7.478, 23.886], [6.642, 4.995, 22.131], [8.38, 0.969, 20.247], [8.391, 0.863, 22.409], [1.392, 6.102, 22.406], [3.094, 8.917, 16.076], [4.886, 2.225, 23.891], [1.331, 8.857, 20.075], [4.898, 7.475, 23.883], [8.392, 4.672, 23.942], [10.142, 4.989, 22.121], [6.514, 4.488, 19.516], [6.648, 8.772, 23.513], [10.138, 3.518, 23.513], [1.394, 9.916, 23.928], [5.397, 5.338, 13.01], [0.157, 2.763, 15.593], [9.932, 6.454, 18.234], [5.558, 5.875, 18.813], [1.214, 5.028, 18.456], [3.477, 3.959, 15.544], [6.581, 10.084, 18.08], [4.377, 5.024, 12.58], [9.91, 2.124, 19.88], [1.194, 8.722, 15.573], [6.517, 8.385, 16.809], [9.225, 6.366, 15.313], [5.315, 2.777, 17.993], [6.432, 5.666, 13.426], [8.33, 8.76, 16.583], [2.431, 3.809, 17.967], [5.584, 8.073, 12.204], [4.572, 6.242, 20.243], [3.127, 5.59, 16.213], [3.472, 7.128, 15.338], [7.624, 5.546, 15.459], [2.799, 8.57, 17.949], [1.123, 1.152, 20.222], [10.393, 9.094, 17.98]]}, "structure_after_r2SCAN": {"cell_angstrom": [10.5, 10.5, 29.0], "elements": "Si O Si O O O O O O Si O O O O Si Si O Si O Si O O O O Si O Si Si O O Si O O Si Si Si O O O Si O Si O O O Si Si Si Si O O O O O O O O O O O Si Si O O Si O O Si O O O O O O O Hf Hf O O Hf O O O Hf O O Hf O Hf O O Hf O Hf O O Hf Hf O O Hf O O Hf O O O O Hf Hf Hf O O O O O Hf O Hf O O O O O O O O Hf Hf O O O Hf Hf Hf O O O O O O Hf Hf O C C O Ti Ti O O O Ti O Ti O O O O O O O Ti O Ti O O O", "tags": "000101000011010100011110011110011111011001010010000110010001110111100011112121111121212121212111112212112121222211122122222112111221221212221222111111111111111111111111", "positions_angstrom": [[9.522, 5.212, 6.277], [1.116, 10.161, 7.488], [8.882, 2.516, 6.27], [2.146, 6.113, 16.656], [2.77, 6.05, 5.445], [8.162, 3.137, 12.138], [8.828, 3.955, 5.493], [6.67, 3.954, 8.843], [2.35, 8.626, 5.563], [1.227, 9.735, 5.898], [0.306, 7.738, 12.262], [9.712, 5.324, 12.295], [7.623, 1.512, 6.003], [4.582, 8.309, 9.9], [9.323, 7.994, 6.217], [3.341, 4.453, 9.018], [2.025, 3.406, 5.182], [4.542, 7.228, 8.728], [2.175, 1.933, 7.233], [2.782, 0.416, 10.971], [8.262, 1.104, 10.538], [0.775, 1.828, 9.392], [2.548, 1.962, 11.351], [5.944, 7.46, 7.909], [6.15, 8.318, 6.529], [4.134, 10.264, 11.578], [7.251, 8.622, 12.109], [10.286, 8.071, 9.258], [2.834, 0.307, 9.342], [8.635, 5.38, 7.645], [1.447, 2.0, 5.776], [7.367, 9.24, 10.578], [5.999, 2.302, 10.74], [4.371, 8.654, 11.452], [9.392, 3.946, 11.525], [1.411, 2.809, 10.551], [1.71, 0.561, 5.055], [4.198, 3.117, 9.194], [3.006, 7.885, 11.93], [3.375, 7.465, 6.013], [9.518, 6.581, 5.435], [7.282, 1.886, 11.612], [7.717, 8.217, 6.109], [4.226, 5.771, 9.388], [3.365, 7.484, 7.638], [2.111, 4.739, 6.158], [9.548, 6.827, 11.746], [8.258, 4.146, 8.62], [6.875, 0.624, 7.169], [3.033, 4.495, 7.454], [9.944, 7.774, 7.723], [6.664, 1.219, 12.912], [0.257, 3.1, 11.619], [5.924, 9.937, 6.622], [8.842, 2.826, 7.868], [9.785, 9.558, 9.686], [4.935, 7.755, 5.558], [0.576, 4.932, 6.657], [10.242, 9.147, 5.528], [1.318, 7.998, 9.83], [8.322, 10.234, 9.672], [5.727, 2.702, 9.22], [5.98, 1.523, 8.162], [9.509, 6.948, 10.13], [1.535, 8.381, 11.418], [9.047, 4.284, 9.995], [8.076, 7.239, 12.233], [1.67, 0.915, 8.385], [10.326, 1.927, 5.898], [8.086, 10.448, 8.015], [2.008, 4.192, 9.92], [1.557, 10.002, 11.548], [5.996, 1.855, 15.586], [7.832, 9.467, 13.34], [2.222, 4.892, 23.836], [3.868, 7.843, 19.652], [9.227, 6.337, 22.306], [8.578, 2.096, 18.004], [9.349, 3.6, 20.165], [9.354, 10.558, 17.692], [7.208, 6.839, 15.792], [11.226, 4.037, 18.76], [7.47, 2.501, 21.83], [10.785, 8.058, 19.699], [2.215, 2.448, 23.774], [7.995, 4.011, 14.76], [3.97, 3.744, 23.412], [2.356, 6.3, 19.884], [7.472, 3.751, 23.417], [8.631, 4.777, 17.036], [5.725, 10.142, 23.833], [2.178, 10.588, 18.522], [10.968, 7.744, 21.815], [7.533, 2.617, 19.663], [8.566, 1.025, 15.715], [11.022, 1.266, 18.123], [7.081, 0.311, 14.587], [4.513, 2.655, 16.818], [7.475, 10.471, 22.02], [9.228, 10.149, 23.831], [9.425, 5.134, 18.893], [3.975, 5.215, 22.021], [5.984, 9.458, 15.708], [7.67, 2.82, 16.342], [10.971, 10.47, 22.009], [7.224, 7.507, 18.39], [3.97, 2.494, 21.825], [9.244, 9.262, 19.493], [5.725, 1.085, 22.311], [10.975, 8.998, 23.399], [2.222, 1.082, 22.298], [10.963, 2.498, 21.819], [2.093, 1.727, 14.424], [5.377, 9.028, 19.897], [9.415, 6.569, 20.234], [9.223, 2.456, 23.782], [5.725, 6.333, 22.309], [4.627, 6.348, 17.845], [3.976, 8.996, 23.403], [7.485, 7.749, 21.824], [3.978, 7.742, 21.82], [3.977, 10.467, 22.012], [5.719, 4.894, 23.841], [11.056, 3.273, 15.232], [6.334, 1.034, 20.09], [2.224, 7.701, 23.768], [3.473, 0.851, 17.035], [11.108, 7.71, 16.319], [7.172, 9.651, 19.92], [9.234, 7.705, 23.781], [7.474, 5.222, 22.027], [9.224, 1.193, 20.185], [9.222, 1.089, 22.304], [2.224, 6.328, 22.302], [3.821, 9.225, 15.983], [5.718, 2.451, 23.786], [2.16, 9.033, 19.946], [5.73, 7.702, 23.779], [9.224, 4.899, 23.838], [10.973, 5.216, 22.017], [7.376, 4.708, 19.317], [7.48, 8.999, 23.409], [10.97, 3.745, 23.408], [2.226, 10.142, 23.823], [4.93, 4.946, 12.754], [1.311, 2.495, 14.816], [10.738, 6.684, 18.123], [6.249, 6.001, 18.731], [2.1, 5.169, 18.384], [4.356, 4.229, 15.578], [7.38, 10.077, 17.95], [3.944, 4.542, 12.293], [10.748, 2.293, 19.773], [1.958, 8.895, 15.449], [7.32, 8.409, 16.729], [10.076, 6.505, 15.157], [6.15, 3.087, 17.842], [5.911, 5.362, 13.206], [9.096, 8.834, 16.43], [3.308, 3.93, 18.003], [5.664, 8.29, 12.331], [5.435, 6.405, 20.216], [3.932, 5.895, 16.173], [4.236, 7.392, 15.287], [8.51, 5.603, 15.38], [3.518, 8.84, 17.834], [1.957, 1.341, 20.106], [11.175, 9.287, 17.836]]}, "run_times": ["melt and quench of 2 cells with the learned potential PET-MAD, 64 runs (168 atoms): 2,254 to 6,858 s each on 4 vCPUs (AMD EPYC, Intel Xeon).", "r²SCAN relaxation, 124 runs (168 atoms): 97 to 1,110 s each on 16 vCPUs (AMD EPYC, Intel Xeon).", "HSE06 single point, 4 runs (168 atoms): 434 to 783 s each on 16 vCPUs (AMD EPYC, Intel Xeon)."]}